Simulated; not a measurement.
{"formula": "Ni3In2S2", "space_group": "R-3m", "property": "electric field gradients and quadrupole couplings", "method": {"name": "r²SCAN", "program": "our DFT code", "known_error": "In our tests on 74 crystals, 83 quadrupole couplings of various elements lay typically 10% from the measured ones, and within 25% four times in five, though small ones can be far off."}, "notes": ["The gradients are for atoms at rest. Vzz is the tensor's principal value of largest size. A coupling is the size of eQVzz/h, for the isotope's tabulated quadrupole moment Q (Stone, IAEA, INDC(NDS)-0833, 2021). A site's number counts its element's sites in the structure's order.", "Spin–orbit coupling is left out, which can move the gradients at and beside In. In our tests it moved some heavy elements' by next to nothing, and Bi's in Bi₂Se₃ by over half.", "The gradient at Ni is less sure than the known error says. In our repeats of gradients over 0.3 × 10²¹ V/m² that passed our other checks, our DFT code's and VASP's sizes differed by over a quarter at 17 of 48 sites of Ni and 12 of 44 of Ir, against 4% of all others."], "caution": "Some of these results are doubtful; see the notes after them.", "structure": {"cell": {"a": 5.375, "c": 13.487}, "sites": [["Ni", "9d", 0.5, 0, 0.5], ["In", "3a", 0, 0, 0], ["In", "3b", 0, 0, 0.5], ["S", "6c", 0, 0, 0.2769]], "relaxed_in": "r²SCAN", "starting_structure": "a calculated one from the Materials Project"}, "values": {"sites": {"Ni": {"Vzz_1e21_V_per_m2": 3.1, "asymmetry": 0.2, "isotope": "61Ni", "quadrupole_coupling_size_MHz": 12.1, "highest_NQR_line_MHz": 6.11}, "In1": {"Vzz_1e21_V_per_m2": -24.0, "asymmetry": 0.0, "Vzz_axis": "along c", "isotope": "115In", "quadrupole_coupling_size_MHz": 448, "highest_NQR_line_MHz": 74.7}, "In2": {"Vzz_1e21_V_per_m2": 24.8, "asymmetry": 0.0, "Vzz_axis": "along c (towards a neighbouring S)", "isotope": "115In", "quadrupole_coupling_size_MHz": 463, "highest_NQR_line_MHz": 77.2}, "S": {"Vzz_1e21_V_per_m2": -2.85, "asymmetry": 0.0, "isotope": "33S", "quadrupole_coupling_size_MHz": 4.78, "highest_NQR_line_MHz": 2.39}}}, "ground_state": {"method": "r²SCAN", "program": "our DFT code", "energy_above_hull_meV_per_atom": 0, "magnetic_order": "none"}, "notes_on_the_results": {"notes": ["By Löwdin's projections, In1's p orbital along the axis of Vzz holds 0.87 electrons, and the two across it 0.52 each on average; In2's p orbital along the axis of Vzz holds 0.44 electrons, and the two across it 0.76 each on average. These counts move charge from anions to cations, so they compare only between sites with like neighbours, and to about 0.03 electron. They can explain a change of tens of percent in a gradient, but no smaller one.", "At Ni and S, a coarser mesh of k-points may change the gradient by up to a quarter, or by 0.04 × 10²¹ V/m² where it is small."]}, "run_times": {"this_property": ["Our DFT code, r²SCAN single point with electric field gradients (7 atoms, 15×15×15 k-mesh): 8 s on 16 vCPUs (AMD EPYC).", "Our DFT code, r²SCAN single point with electric field gradients (7 atoms, 12×12×12 k-mesh): 13 s on 4 vCPUs (AMD EPYC).", "Our DFT code, r²SCAN single point (7 atoms, 9×9×9 k-mesh): 10 s on 4 vCPUs (AMD EPYC).", "Together these used 3.7 vCPU-minutes."]}}